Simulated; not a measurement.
{"formula": "CsMgBiPo3", "space_group": "P2_1/m", "property": "orbital make-up of the electronic states", "method": {"name": "r²SCAN+rVV10, with Löwdin's projections of the states", "program": "our DFT code", "known_error": "In our tests on 61 crystals, our DFT code and VASP agreed within 0.05 eV on a centre and 1 point on a share nine times in ten, but another choice of orbitals often changes a share by 10 to 60% of itself, and typically moves a centre by 0.1 eV, or by 0.3 for an early metal's d and 0.7 for a metal's p."}, "notes": ["Our DFT code projects the states on free atoms' orbitals, made orthogonal by Löwdin's method, and our own script averages over energy, so counts and shares are approximate.", "A shell's centre is the mean energy of the middle 80% of its filled states, over all its element's atoms, and its marks are the means around their 10% and 90% points. Its count includes its share of the bonds, so a formally empty shell has one too.", "Energies are from the valence-band top, and states are counted down to −17 eV. A shell may have gaps between its marks, so its centre is a mean and needn't be a level. Weight in a distant band can pull a mark far out, and the centre too.", "The shares of the highest filled and the lowest empty state are means over any states that are degenerate with them. Those within 0.3 eV can differ, since a flatter band nearby can outweigh that state.", "The rest of the states lies in shells that aren't named, such as most elements' outer s, or in no orbital, as between the atoms. Most metals' empty p shells aren't projected on, so their neighbours' counts and shares take in part of that weight.", "The empty d shell of Cs isn't projected on, so the other atoms' shares take in part of that weight.", "These states are calculated without spin–orbit coupling, which would split Bi 6p, Cs 5p and Po 6p, and could mix or swap the make-up of the band edges.", "The remaining notes are on the crystal's structure and ground state.", "Nearly all the compounds of Po from which the hull is built are copies of like elements' compounds, so a missing competing phase is likelier than usual.", "The ground state's two gaps alone don't show whether spin–orbit coupling has inverted the bands.", "Without spin–orbit coupling, the gap in r²SCAN+rVV10 of a compound of Pb, Bi or Po can be far wider than the real one, as it is in PbTe and Bi₂Te₃.", "With spin–orbit coupling a gap in r²SCAN+rVV10 is usually too narrow, unless the bands are inverted, so it needn't be nearer the real one than the gap without."], "structure": {"cell": {"a": 10.318, "b": 4.663, "c": 11.065, "beta": 109.37}, "sites": [["Cs", "2e", 0.2188, 0.25, 0.2558], ["Mg", "2e", 0.0827, 0.25, 0.6155], ["Bi", "2e", 0.674, 0.25, 0.1199], ["Po", "2e", 0.1102, 0.25, 0.8828], ["Po", "2e", 0.5232, 0.25, 0.8319], ["Po", "2e", 0.7907, 0.25, 0.4569]], "relaxed_in": "r²SCAN+rVV10", "starting_structure": "a guess, made by putting other elements into another crystal's structure, with its cell estimated from like compounds, by learned potentials and a fit to DFT's volumes"}, "values": {"filled_shells": {"Cs 5p": {"electrons_per_atom": 6.0, "centre_eV": -8.64, "lower_mark_eV": -8.8, "upper_mark_eV": -8.6}, "Bi 6s": {"electrons_per_atom": 2.0, "centre_eV": -10.25, "lower_mark_eV": -12.8, "upper_mark_eV": -4.7}, "Bi 6p": {"electrons_per_atom": 2.6, "centre_eV": -2.72, "lower_mark_eV": -7.2, "upper_mark_eV": -1.4}, "Po 6p": {"electrons_per_atom": 4.8, "centre_eV": -1.47, "lower_mark_eV": -3.3, "upper_mark_eV": -0.4}}, "shares_within_0.3_eV_of_the_valence_band_top_percent": {"Po 6p": 90, "Bi 6s": 6, "Bi 6p": 1, "the rest": 3}, "shares_within_0.3_eV_of_the_conduction_band_bottom_percent": {"Bi 6p": 53, "Po 6p": 25, "the rest": 22}, "shares_of_the_highest_filled_state_percent": {"Po 6p": 89, "Bi 6s": 8, "Bi 6p": 1, "the rest": 3}, "shares_of_the_lowest_empty_state_percent": {"Bi 6p": 58, "Po 6p": 17, "the rest": 26}}, "ground_state": {"method": "r²SCAN+rVV10", "program": "our DFT code", "energy_above_hull_meV_per_atom": 12, "magnetic_order": "none"}, "notes_on_the_results": {"notes": ["The highest energy at which Cs 5p holds most of the states is −8.51 eV, and the next band begins 4.75 eV above that."]}, "run_times": {"this_property": ["Our DFT code, r²SCAN+rVV10 single point with density of states (12 atoms, 54 k-points, 432-point k-mesh for the density of states): 69 s on 16 vCPUs (Intel Xeon)."]}}